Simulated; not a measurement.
{"formula": "BaCuRuO5", "space_group": "P-1", "property": "magnetic moments under pressure", "method": {"name": "r²SCAN, from cells of slightly less and more volume with the shape and atoms relaxed, at 0 K", "program": "dft", "known_error": "In our tests of r²SCAN on three strongly magnetic metals, the net moment's fall with pressure was within 12% of the measured one in two of them, but three times too small in YFe₂, and in 29 crystals whose d ln m/d ln V was 1 or more, another meta-GGA found no magnetic order in half, and typically differed by a factor of two in the rest."}, "notes": ["The remaining notes are on the crystal's structure and ground state.", "r²SCAN binds monovalent Cu in oxides too weakly against divalent Cu and the metal, by about 0.1 eV for each Cu atom in our test against measurement. So it makes Cu₂O unstable against CuO and Cu, though the real one is stable.", "Without a U, r²SCAN can turn an insulating oxide or halide with moments into a metal.", "r²SCAN can give a metal moments that are too large, or that the real one lacks, and can choose the wrong order."], "caution": "The crystal's structure or ground state is in some doubt; see the notes after the results.", "values": {"log_moment_slope_with_log_volume": 0.36, "hydrostatic_bulk_modulus_GPa": 64.5}, "structure": {"cell": {"a": 5.598, "b": 5.964, "c": 7.275, "alpha": 110.93, "beta": 97.42, "gamma": 108.38}, "sites": [["Ba", "2i", 0.3599, 0.6921, 0.1797], ["Cu", "2i", 0.2852, 0.6562, 0.6717], ["Ru", "1a", 0, 0, 0], ["Ru", "1b", 0, 0, 0.5], ["O", "2i", 0.0378, 0.1503, 0.7969], ["O", "2i", 0.0654, 0.7047, 0.8458], ["O", "2i", 0.2593, 0.8673, 0.5443], ["O", "2i", 0.2628, 0.3159, 0.5509], ["O", "2i", 0.3631, 0.1903, 0.119]], "relaxed_in": "r²SCAN", "starting_structure": "a calculated one from the Alexandria database"}, "ground_state": {"method": "r²SCAN", "program": "dft", "energy_above_hull_meV_per_atom": 98, "magnetic_order": "ferrimagnetic"}, "notes_on_the_results": {"notes": ["With 2% less and more volume (steps of 0.02 in ln V), and the shape and atoms relaxed, in the same magnetic order, the pressure changes by +1.40 and −1.18 GPa, which is a bulk modulus of 64.5 GPa. Each 1% of volume changes a by 0.58%, b by 0.11% and c by 0.24%, and the angles too.", "The integral of the spin density's size, which is 0.29 μB per atom, changes by −0.74% when squeezed and by +0.69% when stretched, so d ln m/d ln V is 0.36. The net moment doesn't change.", "The remaining notes are on the crystal's structure and ground state.", "The crystal's relaxation began in space group C2/c with 16 atoms in the primitive cell, and didn't keep that symmetry.", "The ground state leaves out spin–orbit coupling, which is strong on Ru, and can change or remove the moments, and with them the order and any gap."]}, "run_times": {"this_property": ["r²SCAN relaxation in a fixed cell, 11 runs (32 atoms, 240 k-points, spin-polarised): from 2.9 min (2 steps) to 6.9 min (7 steps) on 16 vCPUs (AMD EPYC), summing to 53 min."]}}